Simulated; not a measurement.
{"formula": "RbBe2P3O10", "space_group": "C2/c", "property": "elastic stiffness", "method": {"name": "r²SCAN, from the stresses under strains of about 1% with the atoms relaxed, at 0 K", "program": "dft", "known_error": "In our tests of r²SCAN on semiconductors and insulators without moments, the bulk modulus was typically 6% from the measured one (167 crystals), and the shear modulus 4%, mostly too high (57)."}, "notes": ["The constants are the independent ones, in Voigt's notation, with x along a and y in the plane of a and b.", "The first three moduli are a polycrystal's, as Hill's means of Reuss's and Voigt's bounds, and they give the sound speeds and the Debye temperature. The hydrostatic bulk modulus is a single crystal's, in the limit of zero pressure. The minimum conductivity is Cahill's estimate of what vibrations alone would carry in the same solid fully disordered, at high temperature, and isn't the crystal's.", "An elastically stable crystal can still have unstable vibrations.", "The remaining notes are on the crystal's structure and ground state.", "The gap in r²SCAN is typically 20 to 30% too narrow, by our tests."], "values": {"bulk_modulus_GPa": 43.6, "shear_modulus_GPa": 27.9, "young_modulus_GPa": 68.9, "poisson_ratio": 0.24, "elastically_stable": true, "elastic_constants_GPa": {"C11": 111, "C12": 43.4, "C13": 15.0, "C22": 85.4, "C23": 15.1, "C33": 67.1, "C44": 30.5, "C55": 20.1, "C66": 33.2, "C15": 6.0, "C25": -7.6, "C35": -0.6, "C46": -3.2}, "density_g_per_cm3": 2.8, "hydrostatic_bulk_modulus_GPa": 41.5, "bulk_modulus_bounds_GPa": [41.5, 45.6], "shear_modulus_bounds_GPa": [26.3, 29.4], "universal_anisotropy_index": 0.69, "bulk_over_shear_modulus": 1.56, "young_moduli_along_x_y_z_GPa": [83.1, 62.3, 63.8], "linear_compressibilities_along_x_y_z_per_TPa": [4.31, 7.52, 12.3], "longitudinal_sound_speed_km_per_s": 5.37, "transverse_sound_speed_km_per_s": 3.16, "mean_sound_speed_km_per_s": 3.5, "debye_temperature_K": 440, "minimum_lattice_thermal_conductivity_W_per_m_K": 1.2}, "structure": {"cell": {"a": 12.213, "b": 8.715, "c": 8.956, "beta": 117.4}, "sites": [["Rb", "4e", 0, 0.2001, 0.25], ["Be", "8f", 0.2438, 0.0438, 0.0623], ["P", "4e", 0, 0.6188, 0.25], ["P", "8f", 0.1828, 0.1849, 0.7467], ["O", "8f", 0.0486, 0.2709, 0.6523], ["O", "8f", 0.106, 0.4727, 0.8763], ["O", "8f", 0.1707, 0.0675, 0.8625], ["O", "8f", 0.1955, 0.115, 0.6018], ["O", "8f", 0.2246, 0.1893, 0.1629]], "relaxed_in": "r²SCAN", "starting_structure": "a measured one from the Crystallography Open Database"}, "ground_state": {"method": "r²SCAN", "program": "dft", "energy_above_hull_meV_per_atom": 0, "magnetic_order": "none"}, "run_times": {"this_property": ["r²SCAN relaxation in a fixed cell for the elastic constants, 9 runs (32 atoms, 48 k-points): from 16 s (4 steps) to 42 s (7 steps) on 16 vCPUs (AMD EPYC), summing to 4.4 min."]}}